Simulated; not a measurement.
{"formula": "ZrCoSn", "space_group": "P-62m", "property": "surface energy and work function", "of": {"face": "(1 0 -1 0)", "termination": "half a plane of ZrCoSn, with Sn at 1.63 Å beneath it as cut"}, "method": {"name": "r²SCAN on a slab", "program": "dft", "known_error": "In our r²SCAN tests on four faces of Fe and Ni, work functions were 0.25 to 1.0 eV too low, and Fe's mean surface energy matched measurement; other magnets' are untested."}, "notes": ["Those differ slightly, which adds to the error of any difference between the runs, and can by itself fail a check.", "The slab was started in the crystal's magnetic order, and no other was tried at the face.", "The surface stress is rough: in our test on one face of a metal, it went from 0.8 to 1.9 N/m with the mesh and the thickness.", "The moments are sizes, for each element's outermost atoms, however deep those lie. Each is within a sphere whose radius is about 0.4 of its atom's shortest bond, so a change in that bond at the face changes the value by that alone.", "The cut leaves half of one plane on each side, and a face that ends in a whole plane can have very different values.", "The cut breaks 15.6 Zr–Co (2.82 to 2.84 Å), 15.6 Zr–Sn (3.07 Å) and 11.7 Co–Sn (2.61 to 2.66 Å) bonds per nm², for the two new faces together.", "The slab is bare and stoichiometric. A learned potential (PET-OMat) chose its cut and starting positions, from which r²SCAN relaxed it. A reconstruction may have been missed, and no other thickness was tried.", "The values leave out spin–orbit coupling.", "The remaining notes are on the crystal's structure and ground state.", "r²SCAN puts the magnetic metals Cr, Fe and Co too low in energy beside many of their compounds, so one that has been made can seem unstable, most of all where that element is among its competing phases.", "r²SCAN can give a metal moments that are too large, or that the real one lacks, and can choose the wrong order."], "structure": {"cell": {"a": 7.137, "c": 3.598}, "sites": [["Zr", "3f", 0.3945, 0, 0], ["Co", "1a", 0, 0, 0], ["Co", "2d", "1/3", "2/3", 0.5], ["Sn", "3g", 0.736, 0, 0.5]], "relaxed_in": "r²SCAN", "starting_structure": "a measured one from the Crystallography Open Database", "slab": {"atoms": 36, "thickness_A": 12.4, "surface_cell": {"a": 3.6, "b": 14.27, "gamma": 90.0}}}, "values": {"surface_energy_J_per_m2": 1.81, "work_function_eV": 4.01, "tensile_surface_stress_averaged_over_directions_N_per_m": 1.6, "outer_atoms_move_out_from_slab_middle_A": {"Co": -0.29, "Sn": 0.29, "Zr": -0.35}, "moment_within_spheres_of_topmost_atoms_μB": {"Co": 0.17}, "their_moment_within_spheres_in_the_crystal_μB": {"Co": 0.0}}, "ground_state": {"method": "r²SCAN", "program": "dft", "energy_above_hull_meV_per_atom": 20, "magnetic_order": "antiferromagnetic"}, "notes_on_the_results": {"notes": ["Another cut of this face gives 1.76 J/m², as the mean of its two sides."]}, "run_times": {"this_property": ["The learned potential PET-OMat, first guess at the structure, which DFT may not use (9 atoms): 10 s on 4 vCPUs (Intel Xeon).", "The learned potential PET-OMat, screening and relaxations of candidate slabs, 3 runs (at most 96 atoms): from 32 s (1 face) to 4.0 min (11 faces) on 16 vCPUs (AMD EPYC), summing to 5.3 min.", "r²SCAN relaxation in a fixed cell (45 atoms, 25 k-points, spin-polarised, cell with vacuum, 7 steps): 1.9 h on 16 vCPUs (AMD EPYC).", "r²SCAN relaxation in a fixed cell (36 atoms, 33 k-points, spin-polarised, cell with vacuum, 7 steps): 1.9 h on 32 vCPUs (AMD EPYC).", "r²SCAN single point, 7 runs (spin-polarised): from 38 s (9 atoms, 1,216 k-points) to 30 min (45 atoms, 49 k-points, cell with vacuum) on 16 vCPUs (AMD EPYC), summing to 44 min.", "r²SCAN relaxation in a fixed cell, 2 runs (spin-polarised, cell with vacuum): 2.1 min (27 atoms, 36 k-points, 7 steps) and 2.6 min (18 atoms, 66 k-points, 6 steps) on 16 vCPUs (AMD EPYC).", "r²SCAN single point, with its SCF unconverged (18 atoms, 128 k-points, spin-polarised, cell with vacuum): 21 min on 16 vCPUs (AMD EPYC).", "r²SCAN single point (18 atoms, 128 k-points, spin-polarised, cell with vacuum): 14 min on 32 vCPUs (AMD EPYC).", "r²SCAN relaxation in a fixed cell, with its SCF unconverged (36 atoms, 33 k-points, spin-polarised, cell with vacuum, 2 steps): 48 min on 16 vCPUs (AMD EPYC).", "Together these used 130 vCPU-hours.", "These runs were for 4 cuts of its faces together."]}}